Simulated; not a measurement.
{"formula": "TaFe4", "space_group": "I4/m", "property": "magnetic ground state among collinear orders", "method": {"name": "r²SCAN", "program": "dft", "known_error": "On metals of V to Ni other than oxides and halides in our tests, it told rightly whether a magnet has a net moment or is an antiferromagnet in 82 of 96, made strong magnets' net moments 14% too large on average, and gave moments to 13 of 22 that have no magnetic order. Its competing phases and elements may have used any of our builds. Put on one zero, their energies agreed within 0.13 meV per atom in nine of ten, but about one magnetic run in fifty ended in another state."}, "notes": ["The moments are spins alone, and a site's is that within a sphere whose radius is about 0.4 of its atom's shortest bond.", "The values with spin–orbit coupling rest on a further run, with no atom moved and the spins started along c. All the others leave it out.", "Moments that are too large can reverse the polarisation's sign, as they do in iron.", "r²SCAN puts the magnetic metals Cr, Fe and Co too low in energy beside many of their compounds, so one that has been made can seem unstable, most of all where that element is among its competing phases.", "In our tests r²SCAN made most magnetic metals' net moments too large, a few by over half. A weak moment can be several times too large, and even a large one may not be real."], "caution": "Some of these results are doubtful; see the notes after them.", "structure": {"cell": {"a": 6.508, "c": 3.013}, "sites": [["Ta", "2a", 0, 0, 0], ["Fe", "8h", 0.1892, 0.3963, 0]], "relaxed_in": "r²SCAN", "starting_structure": "a calculated one from the Alexandria database"}, "values": {"magnetic_order": "ferrimagnetic", "kind_of_order_is_decided_in_this_method": true, "net_moment_μB_per_formula_unit": 8.53, "magnetisation_T": 1.56, "site_moments_μB": {"Ta": -0.6, "Fe": 2.51}, "spin_polarisation_at_fermi_level_percent": -19, "with_spin_orbit": {"sizes_of_spin_moments_μB": {"Ta": 0.59, "Fe": 2.51}, "net_spin_moment_μB_per_formula_unit": 8.56}, "without_it_on_the_same_k_points": {"sizes_of_spin_moments_μB": {"Ta": 0.6, "Fe": 2.51}, "net_spin_moment_μB_per_formula_unit": 8.54}, "list_of_orders": [{"order": "parallel spins on Fe with Ta opposed", "energy_meV_per_magnetic_atom": 0}, {"order": "spins opposed in none of the Fe–Fe pairs at 2.49 Å and half at 2.55 Å", "energy_meV_per_magnetic_atom": 124}, {"order": "spins opposed in 1/4 of the Fe–Fe pairs at 2.49 Å and 1/4 at 2.55 Å", "energy_meV_per_magnetic_atom": 155}, {"order": "spins opposed in half of the Fe–Fe pairs at 2.49 Å and none at 2.55 Å", "energy_meV_per_magnetic_atom": 176}, {"order": "spins opposed in all of the Fe–Fe pairs at 2.49 Å and none at 2.55 Å", "energy_meV_per_magnetic_atom": 393}]}, "ground_state": {"method": "r²SCAN", "program": "dft", "energy_above_hull_meV_per_atom": 43}, "notes_on_the_results": {"notes": ["By their coarse meshes of k-points, the list's energies can be several meV off.", "The polarisation is averaged over about 0.1 eV, and is negative since it favours the minority spin.", "This is the lowest state found from 13 collinear starts. The list's distances and energies, per Fe, are from rougher runs with fewer k-points, on the structure relaxed from parallel spins. With the two compared states relaxed and with the full k-points, the best other state whose large spins aren't parallel lies 113 meV per Fe higher. The list leaves out further states, from +221 up."]}}